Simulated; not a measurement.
{"property": "hyperfine couplings of a paramagnetic defect, as ESR and ENDOR would see them", "host": "polar orthorhombic HfO₂", "formula": "HfO2", "defect": "F on a site of O next to Y on a site of Hf", "symbol": "F_O–Y_Hf", "charge": -1, "spin_S": "1/2", "lies_on": "site 1 of O's 2 kinds (3 Hf at a mean 2.10 Å in the crystal)", "method": "Every coupling is calculated by DFT, and not measured, in the plane-wave PAW program VASP 6.6.1 (a patched build), with the tensors as in Szász, Hornos, Marsman and Gali (Phys. Rev. B 88, 075202). Each is under its method's name: the screened hybrid HSE06; DD-PBE0, an unscreened hybrid with a share of 1/ε∞ = 0.212 of exact exchange (with ε∞ from r²SCAN in our DFT code); the meta-GGA r²SCAN; or the GGA PBEsol. With less exact exchange a trapped carrier tends to spread further. The cell has 144 sites, on r²SCAN's lattice from our DFT code, with the Γ point alone, a cutoff of 400 eV and the PAW files F, Hf_sv, O and Y_sv. The starting structure and the spin came from an earlier search over sites, shapes and spins, in r²SCAN and HSE06 in our DFT code. HSE06 relaxed it at that spin, aiming at forces under 0.05 eV/Å. Each method was then made self-consistent at that one structure and spin, from HSE06's orbitals. The contact term includes VASP's perturbative term for the core's polarisation at F and O, which VASP finds with a GGA's potential in every method. It leaves out the frozen core's polarisation at Hf and Y. No quadrupole coupling is given for Hf, as the field gradient there depends too much on the PAW file or on spin–orbit coupling. The calculation is scalar-relativistic, with no spin–orbit coupling, and so has no g shift and no orbital term. It has no vibrations either. Nuclear spins, moments and abundances are from EasySpin's table, after Stone (IAEA INDC(NDS)-0658 and 0650).", "lab_check": "Couplings of a host's own d metal, or of a guest like it, with spin in its d shell are hardly checked, and may be as poor as those of other transition metals. For transition-metal guests' own nuclei, the method missed its check against 28 measured couplings: HSE06's median error in a coupling's size was 39%, with 8 within 30%. DD-PBE0's was 39%, r²SCAN's 51% and PBEsol's 48%. Even the 16 d³ and d⁵ ions of V to Fe, which have little orbital moment, were all too small in size in HSE06, by 30 to 57%. The 5 d⁷ and d⁸ ions of Co, Ni and Cu, whose orbital term is left out, were all too large, by 15 to 216%. For nuclei other than transition-metal guests' own, the method passed its check against 73 measured couplings of 45 centres: HSE06's median error in a coupling's size was 7%, with 65 within 30%. DD-PBE0's was 7%, r²SCAN's 10% and PBEsol's 19%. HSE06's median error in 16 measured quadrupole couplings' sizes was 8%, and 58 of 71 centres had the point group of their source's model. Signs weren't checked, and many of the measured values were read from abstracts or from others' tables. Another 8 measured centres have no finished calculation.", "known_error": "In tests in HSE06 on a few centres, the largest coupling of the atom with the most spin changed by up to 7% in a cell twice as large (5 centres, in SiC, AlN, Si₃N₄ and HfO₂), by up to 3% with a higher cutoff and finer grids (9 centres), and by under 1% when relaxed further (10). In the first two of those tests, weaker couplings changed by up to 11% and 6%. All of those were at the Γ point. For five more centres in smaller cells of InGaZnO₄, In₂O₃ and ZnO, three of them at a mean-value point, the higher cutoff and finer grids changed none by over 4%. In narrower gaps the spin reaches further, and the errors are larger: for Se⁺ in Si, in PBEsol, 512 sites on a mesh changed the nearest Si's coupling by about 20%, and a weaker one by over a factor of two. Each PAW file was tested on a few small radicals or free ions, against all-electron X2C in PySCF in the same functional, with the coupling's operator by our own code. Each isotope below has VASP's error in a for the worst test with s-like spin, and for the worst with pure p or d spin, whose a comes from polarisation alone, where there was such a test. Those errors are percentages of the all-electron HSE06 value, and a positive one lies on the side away from zero. With p or d spin, much of r²SCAN's and PBEsol's difference from HSE06 in a is this error in the core's treatment, so b and the atoms' spins compare the functionals more fairly. The field gradients weren't tested in that way. Quadrupole couplings of B, Zn, Ga, Ge and In may be somewhat off. Searching 61 defects again, with three times the random moves, found a lower state at 7 of their 183 stable charges (4%).", "definitions": "Couplings are for H = S·A·I, with the state's whole spin S, and include the sign of the isotope's magnetic moment. The isotropic part a is the contact term. The axial part b is half of the dipolar principal value of largest size, so an axial tensor has a + 2b along its axis and a − b across it. At g = 2, 28.0 MHz splits a line by 1 mT. Vzz is the electric field gradient's principal value of largest size, and η is |Vxx − Vyy|/|Vzz|. In the methods other than HSE06, b and Vzz are from the principal values whose axes lie nearest to HSE06's. An atom's spin is the net spin, in electrons, of all the space that is nearer to it than to any other atom, so a vacancy's is shared among its neighbours. The parts by angular momentum are those within its PAW sphere, which misses much of a diffuse orbital and can take in some of a neighbour's. Places are in Å from the defect's middle. They and the axes are in the Cartesian frame of the primitive cell below. A small v is a vacancy.", "notes": ["In the search this charge was never the lowest, at any Fermi level in the gap, so it would be seen only out of equilibrium, as after light or irradiation.", "Spin lies in the d shell of Hf. Except in high-spin d⁵ and octahedral d³, the missing orbital term can change its couplings by up to a factor of three, or even their sign.", "In the search for starts this host's cell held electrons even around isovalent Zr, so a weakly held electron may be partly the host's own."], "structure_in_HSE06": {"in_words": "One F lies on a 3-fold site of O, with 2 Hf at 2.16 to 2.20 Å, 1 Y at 2.36 Å and 5 O at 2.57 to 2.80 Å. One Y lies on a 7-fold site of Hf, with 7 O at 2.14 to 2.91 Å and 1 F at 2.36 Å. Those two atoms are 2.36 Å apart.", "atoms_as_element_x_y_z_spin": ["F -0.32 -0.51 1.01 0.01", "Y 0.32 0.51 -1.01 0.00", "O 1.16 -1.28 -1.83 0.00", "Hf 0.77 -2.26 1.66 0.28", "Hf -2.14 0.58 1.60 0.00", "O 1.67 1.63 0.33 0.00", "O -1.56 -0.51 -1.74 0.00", "O -0.87 1.98 -2.30 0.00", "O 1.88 1.59 -2.30 0.00", "O -1.05 1.85 0.34 0.00", "O 2.19 -1.00 0.63 0.07", "O -2.88 -1.14 0.82 0.00", "O -1.53 -0.44 3.39 0.00", "O -0.97 -3.13 0.25 0.01", "O 1.10 -1.17 3.39 0.04", "Hf 2.85 -2.18 4.03 0.22"]}, "spin_on_all_atoms_by_element": {"HSE06": {"F": 0.01, "Hf": 0.63, "O": 0.36, "Y": 0.0}, "DD-PBE0": {"F": 0.01, "Hf": 0.63, "O": 0.36, "Y": 0.0}, "r²SCAN": {"F": 0.01, "Hf": 0.63, "O": 0.36, "Y": 0.0}, "PBEsol": {"F": 0.01, "Hf": 0.63, "O": 0.36, "Y": 0.0}}, "isotopes": {"¹⁹F": {"I": "1/2", "γ/2π_MHz/T": 40.078, "natural_abundance_percent": 100.0, "tests_on_radicals": {"with s-like spin": {"all_electron_a_in_HSE06_MHz": 999, "VASP's_error_percent": {"HSE06": -1, "r²SCAN": 7, "PBEsol": 0}}, "with pure p spin": {"all_electron_a_in_HSE06_MHz": 153, "VASP's_error_percent": {"HSE06": 32, "r²SCAN": 205, "PBEsol": 59}}, "VASP's_error_in_b_in_HSE06_percent": 1}}, "⁸⁹Y": {"I": "1/2", "γ/2π_MHz/T": -2.095, "natural_abundance_percent": 100.0, "tests_on_radicals": {"with pure d spin": "none", "with s-like spin": {"all_electron_a_in_HSE06_MHz": -782, "VASP's_error_percent": {"HSE06": 3, "r²SCAN": 4, "PBEsol": 3}}, "VASP's_error_in_b_in_HSE06_percent": 8}}, "¹⁷⁷Hf": {"I": "7/2", "γ/2π_MHz/T": 1.728, "Q_barn": 3.37, "natural_abundance_percent": 18.6, "tests_on_radicals": {"with pure d spin": "none", "with s-like spin": {"all_electron_a_in_HSE06_MHz": 511, "VASP's_error_percent": {"HSE06": 10, "r²SCAN": 10, "PBEsol": 12}}, "VASP's_error_in_b_in_HSE06_percent": -7}}, "¹⁷O": {"I": "5/2", "γ/2π_MHz/T": -5.774, "Q_barn": -0.0256, "natural_abundance_percent": 0.038, "tests_on_radicals": {"with s-like spin": {"all_electron_a_in_HSE06_MHz": -275, "VASP's_error_percent": {"HSE06": 3, "r²SCAN": 15, "PBEsol": 6}}, "with pure p spin": {"all_electron_a_in_HSE06_MHz": -58.8, "VASP's_error_percent": {"HSE06": 5, "r²SCAN": 69, "PBEsol": 19}}, "VASP's_error_in_b_in_HSE06_percent": 2}}}, "about_the_shells": "No symmetry was imposed on the runs. The approximate point group has those of the crystal's operations that keep the nearby atoms within 0.07 Å (0.2 Å in a flexible network, if its bonds match), and the main spins and their couplings within 15%, in HSE06 or on a mesh if one was run. Spins and tensors are averaged over it, since the supercell and its k-point often have less symmetry than the defect. Where they split like nuclei by more than that, the group found is too low. A shell is the nuclei of one element that lie about as far from the defect's middle and whose principal values match within about 5% of the largest, by symmetry or by chance. Its values are their mean, and its place, neighbours and axis are those of one of them. Only the defect's own atoms, those with the most spin and the most strongly coupled are given, and none that lies nearly as close to the defect's image in the next cell. The values are for one frozen structure, whose spin can be gathered on fewer atoms than ESR finds. A real centre that hops or tunnels between like distortions shows their average, and one on another of the host's sites may differ.", "approximate_point_group": "C1", "shells": [{"nucleus": "¹⁹F", "count": 1, "role": "the defect's own", "place_Å": "-0.32 -0.51 1.01", "from_the_nearest_atom_with_the_most_spin_Å": 2.16, "neighbours": "2 Hf at 2.16 to 2.20 Å and 1 Y at 2.36 Å", "spin_on_each_atom": {"HSE06": 0.008, "DD-PBE0": 0.008, "r²SCAN": 0.007, "PBEsol": 0.007}, "isotropic_a_MHz": {"HSE06": -3.98, "DD-PBE0": -3.65, "r²SCAN": 0.94, "PBEsol": -3.47}, "core's_part_of_a_in_HSE06_MHz": -0.5, "axial_b_MHz": {"HSE06": 3.73, "DD-PBE0": 3.7, "r²SCAN": 3.42, "PBEsol": 3.48}, "principal_values_in_HSE06_MHz": [-8.5, -6.92, 3.49], "axis_of_b_in_HSE06": "0.86 0.49 0.12"}, {"nucleus": "⁸⁹Y", "count": 1, "role": "the defect's own", "place_Å": "0.32 0.51 -1.01", "from_the_nearest_atom_with_the_most_spin_Å": 3.88, "neighbours": "7 O at 2.14 to 2.91 Å and 1 F at 2.36 Å", "spin_on_each_atom": {"HSE06": 0.002, "DD-PBE0": 0.002, "r²SCAN": 0.002, "PBEsol": 0.003}, "spin_in_its_sphere_in_HSE06": {"p": 0.001, "d": 0.002}, "isotropic_a_MHz": {"HSE06": -0.27, "DD-PBE0": -0.28, "r²SCAN": -0.16, "PBEsol": -0.3}, "axial_b_MHz": {"HSE06": -0.1, "DD-PBE0": -0.1, "r²SCAN": -0.11, "PBEsol": -0.1}, "principal_values_in_HSE06_MHz": [-0.47, -0.2, -0.14], "axis_of_b_in_HSE06": "0.54 -0.59 0.60"}, {"nucleus": "¹⁷⁷Hf", "count": 1, "place_Å": "0.20 -4.52 4.11", "from_the_nearest_atom_with_the_most_spin_Å": 3.38, "neighbours": "7 O at 2.06 to 2.22 Å", "spin_on_each_atom": {"HSE06": 0.019, "DD-PBE0": 0.019, "r²SCAN": 0.021, "PBEsol": 0.025}, "spin_in_its_sphere_in_HSE06": {"s": 0.001, "p": 0.001, "d": 0.018}, "isotropic_a_MHz": {"HSE06": 30.4, "DD-PBE0": 30.6, "r²SCAN": 27.0, "PBEsol": 29.0}, "axial_b_MHz": {"HSE06": -0.93, "DD-PBE0": -0.95, "r²SCAN": -0.9, "PBEsol": -1.12}, "principal_values_in_HSE06_MHz": [32.0, 30.7, 28.5], "axis_of_b_in_HSE06": "0.60 -0.34 0.72"}, {"nucleus": "¹⁷O", "count": 1, "place_Å": "1.73 -3.71 2.89", "from_the_nearest_atom_with_the_most_spin_Å": 2.13, "neighbours": "4 Hf at 2.12 to 2.21 Å", "spin_on_each_atom": {"HSE06": 0.097, "DD-PBE0": 0.096, "r²SCAN": 0.094, "PBEsol": 0.088}, "spin_in_its_sphere_in_HSE06": {"s": 0.001, "p": 0.025}, "isotropic_a_MHz": {"HSE06": -10.5, "DD-PBE0": -10.2, "r²SCAN": -16.3, "PBEsol": -5.85}, "core's_part_of_a_in_HSE06_MHz": 4.71, "axial_b_MHz": {"HSE06": -7.44, "DD-PBE0": -7.42, "r²SCAN": -7.51, "PBEsol": -6.61}, "principal_values_in_HSE06_MHz": [-25.4, -3.5, -2.66], "axis_of_b_in_HSE06": "0.54 0.73 -0.42", "quadrupole_coupling_eQVzz/h_MHz": {"HSE06": 0.85, "DD-PBE0": 0.84, "r²SCAN": 0.85, "PBEsol": 0.82}, "η_in_HSE06": 0.87}, {"nucleus": "¹⁷O", "count": 1, "place_Å": "2.19 -1.00 0.63", "from_the_nearest_atom_with_the_most_spin_Å": 2.17, "neighbours": "3 Hf at 2.05 to 2.17 Å and 1 Y at 2.91 Å", "spin_on_each_atom": {"HSE06": 0.071, "DD-PBE0": 0.071, "r²SCAN": 0.069, "PBEsol": 0.065}, "spin_in_its_sphere_in_HSE06": {"s": 0.001, "p": 0.022}, "isotropic_a_MHz": {"HSE06": -12.8, "DD-PBE0": -12.6, "r²SCAN": -16.5, "PBEsol": -9.4}, "core's_part_of_a_in_HSE06_MHz": 3.97, "axial_b_MHz": {"HSE06": -5.61, "DD-PBE0": -5.6, "r²SCAN": -5.79, "PBEsol": -5.02}, "principal_values_in_HSE06_MHz": [-24.1, -7.36, -7.09], "axis_of_b_in_HSE06": "0.60 -0.48 0.64", "quadrupole_coupling_eQVzz/h_MHz": {"HSE06": 1.82, "DD-PBE0": 1.77, "r²SCAN": 1.62, "PBEsol": 1.46}, "η_in_HSE06": 0.42}, {"nucleus": "¹⁷⁷Hf", "count": 1, "place_Å": "5.48 -4.50 4.09", "from_the_nearest_atom_with_the_most_spin_Å": 5.75, "neighbours": "7 O at 2.04 to 2.27 Å", "spin_on_each_atom": {"HSE06": 0.004, "DD-PBE0": 0.004, "r²SCAN": 0.004, "PBEsol": 0.004}, "spin_in_its_sphere_in_HSE06": {"d": 0.003}, "isotropic_a_MHz": {"HSE06": 14.8, "DD-PBE0": 15.0, "r²SCAN": 14.1, "PBEsol": 15.7}, "axial_b_MHz": {"HSE06": 0.4, "DD-PBE0": 0.41, "r²SCAN": 0.36, "PBEsol": 0.43}, "principal_values_in_HSE06_MHz": [15.5, 14.6, 14.1], "axis_of_b_in_HSE06": "-0.51 0.81 -0.29"}, {"nucleus": "¹⁷⁷Hf", "count": 1, "place_Å": "2.85 -2.18 4.03", "from_the_nearest_atom_with_the_most_spin_Å": 3.15, "neighbours": "7 O at 2.06 to 2.25 Å", "spin_on_each_atom": {"HSE06": 0.222, "DD-PBE0": 0.22, "r²SCAN": 0.218, "PBEsol": 0.2}, "spin_in_its_sphere_in_HSE06": {"s": 0.001, "p": 0.004, "d": 0.174}, "isotropic_a_MHz": {"HSE06": -3.01, "DD-PBE0": -1.67, "r²SCAN": -7.01}, "axial_b_MHz": {"HSE06": 8.36, "DD-PBE0": 8.52, "r²SCAN": 7.4, "PBEsol": 8.23}, "principal_values_in_HSE06_MHz": [13.7, -13.6, -9.13], "axis_of_b_in_HSE06": "0.08 -0.22 0.97"}, {"nucleus": "¹⁷⁷Hf", "count": 1, "role": "the one with the most spin in HSE06", "place_Å": "0.77 -2.26 1.66", "neighbours": "6 O at 2.07 to 2.40 Å and 1 F at 2.16 Å", "spin_on_each_atom": {"HSE06": 0.276, "DD-PBE0": 0.271, "r²SCAN": 0.265, "PBEsol": 0.237}, "spin_in_its_sphere_in_HSE06": {"s": 0.002, "p": 0.003, "d": 0.236}, "isotropic_a_MHz": {"HSE06": -1.46, "DD-PBE0": 0.94, "r²SCAN": -4.01}, "axial_b_MHz": {"HSE06": 7.08, "DD-PBE0": 7.27, "r²SCAN": 5.63, "PBEsol": 7.14}, "principal_values_in_HSE06_MHz": [-12.9, 12.7, -4.22], "axis_of_b_in_HSE06": "0.98 0.08 0.20"}], "agreement_between_methods": {"about": "Each is against HSE06. The overlap is 1 − Σ|s − s′|/Σ(|s| + |s′|) over all atoms, and is 1 where their spins are the same. The counts and the mean are over the shells above that have a principal value of 5 MHz or more in HSE06, and the mean is of the changes' sizes, in the principal value whose axis lies nearest to that of HSE06's largest. DD-PBE0 has nearly HSE06's share of exact exchange in this host, so their agreement is little test.", "DD-PBE0": {"overlap_of_the_atoms'_spins": 0.99, "shells_with_the_same_sign_of_a": "6 of 7", "same_strongest_shell": true, "mean_change_in_the_largest_principal_value_percent": 5}, "r²SCAN": {"overlap_of_the_atoms'_spins": 0.98, "shells_with_the_same_sign_of_a": "6 of 7", "same_strongest_shell": false, "mean_change_in_the_largest_principal_value_percent": 22}, "PBEsol": {"overlap_of_the_atoms'_spins": 0.92, "shells_with_the_same_sign_of_a": "5 of 7", "same_strongest_shell": true, "mean_change_in_the_largest_principal_value_percent": 29}}, "host_crystal": {"space_group": "Pca2_1", "primitive_cell_Å": ["0.0000 5.0301 0.0000", "0.0000 0.0000 5.0588", "5.2461 0.0000 0.0000"], "supercell_matrix": [[-2, 1, -1], [1, -2, -1], [-1, -2, 1]], "nearest_image_Å": 12.4}, "run_times": ["a rough start in PBEsol or PBEsol+U, an HSE06 relaxation, and the couplings in HSE06 and then in the three other methods, in VASP (144 atoms): 8,625 s on 16 vCPUs (AMD EPYC)."]}